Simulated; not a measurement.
{"series": "Co(tmeda)Cl2* → Co(CH3N(CH3)CH2CHN(CH3)CH3)Cl2* + H* (tmeda is tetramethylethylenediamine, C6H16N2) on CoSi₂(111)", "what_changes": "the layer that covers the face", "about": "These values are gathered from the members' own records, and the series may have further members that aren't given here. A pair of members is compared in the methods that have both. The methods disagree on it if two put it in opposite orders, each by more than any stated margin, and it's otherwise too close to tell if one is within that margin. Signs are counted likewise. A percentage is null where the mean size is within the margin. Agreement between methods doesn't show that they're right.", "quantities": [{"quantity": "the top above the free molecule, in eV", "methods_and_checks": ["Plane-wave PAW DFT. rev-vdW-DF2 made the structures and vibrations, from starts that learned potentials proposed, and r²SCAN+rVV10, optB88-vdW and RPBE are single points on those structures. optB88-vdW is close kin to rev-vdW-DF2, so their agreement shows little. RPBE has no dispersion, so it binds large fragments too weakly, to the slab and to each other. A star marks what is adsorbed. Energies are electronic, with no zero-point energy unless they say so. PET-MAD ran with D3 dispersion. A covered cell keeps its whole layer, and no barrier to getting through that is counted. Against 15 barriers of small molecules on Ru, Rh, Ir and NiAl, derived from measurements (three are those of functionals that match molecular beams, one of them RPBE), the mean absolute error was 0.41 eV (46% of the mean size) in rev-vdW-DF2, 0.50 (55%) in r²SCAN+rVV10, 0.35 (39%) in optB88-vdW and 0.16 (18%) in RPBE. On average rev-vdW-DF2 put the 7 from the gas 0.56 eV (77%) too low, the 5 splittings on the surface 0.29 eV (31%) too low and the 3 recombinations 0.28 eV (22%) too high. In rev-vdW-DF2, 29 differences between them of over 0.2 eV (0.87 on average) were 58% off, and 86% had the right sign. So rev-vdW-DF2 missed our pass mark (0.2 eV and 25%, with differences under 50% off and 85% right in sign). RPBE met it. Trends between faces are barely tested. No measured case had a halogen, a precursor or a large ligand, or was on Mo or a silicide. That check is of clean faces. Among spectators only two values were checked, water's binding among O on Ru and CO's barrier to burning among O on Rh (with 0.44 of a layer, against the measured 0.5), and the mean absolute error was 0.18 eV (20% of the mean size) in rev-vdW-DF2, 0.33 (37%) in r²SCAN+rVV10, 0.18 (21%) in optB88-vdW and 0.27 (30%) in RPBE. These are too few for a pass."], "members": [{"member": "none", "note": "On the lowest proposed path DFT couldn't converge this step's saddle, so the barrier is only an estimate, which may be too high or too low.", "rev-vdW-DF2": -1.59, "r²SCAN+rVV10": -0.84, "optB88-vdW": -1.43, "RPBE": 0.74}, {"member": "N(CH3)2*, 4 in the cell, or 2.7 a nm²", "note": "On the lowest proposed path DFT couldn't converge this step's saddle, so the barrier is only an estimate, which may be too high or too low. Its own record lists doubts.", "r²SCAN+rVV10": 0.05, "optB88-vdW": -0.58, "RPBE": 1.97}, {"member": "CH3*, 8 in the cell, or 5.4 a nm²", "note": "On the lowest proposed path DFT couldn't converge this step's saddle, so the barrier is only an estimate, which may be too high or too low. Its own record lists doubts.", "rev-vdW-DF2": -1.08, "r²SCAN+rVV10": -0.24, "optB88-vdW": -1.15, "RPBE": 1.69}, {"member": "Co*, 9 in the cell, or 6.1 a nm²", "note": "Its own record lists doubts.", "rev-vdW-DF2": -1.34, "r²SCAN+rVV10": -1.03, "optB88-vdW": -1.28, "RPBE": 1.2}, {"member": "I*, 9 in the cell, or 6.1 a nm²", "note": "Its own record lists doubts. ", "rev-vdW-DF2": 1.94, "r²SCAN+rVV10": 2.15, "optB88-vdW": 2.07, "RPBE": 4.54}, {"member": "Cl*, 12 in the cell, or 8.1 a nm²", "note": "Its own record lists doubts.", "rev-vdW-DF2": 1.38, "r²SCAN+rVV10": 1.54, "optB88-vdW": 1.19, "RPBE": 3.2}, {"member": "H*, 12 in the cell, or 8.1 a nm²", "note": "Its own record lists doubts. ", "rev-vdW-DF2": -0.6, "r²SCAN+rVV10": -0.1, "optB88-vdW": -0.71, "RPBE": 1.3}]}]}